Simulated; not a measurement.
{"formula": "CoTe2I", "space_group": "P-1", "property": "Bader charges", "method": {"name": "r²SCAN+rVV10, with Bader's analysis of the density", "program": "our DFT code", "known_error": "In our tests on over 100 crystals, our DFT code's and VASP's mean charges of an element differed by 0.01 e in the median, and by about 0.3 e at most, in perchlorates, where our DFT code's match a calculation with all the electrons."}, "notes": ["A Bader charge is not an oxidation state: in a salt it's usually smaller, and in an alloy it also counts how the atoms share the space.", "Our own script averages the atoms' charges, and gives any maximum of the density on a bond between two like atoms of a non-metal or metalloid to those atoms.", "Electrons between the atoms, as in an electride, count as an atom's unless the density has a maximum there.", "The values leave out spin–orbit coupling."], "caution": "The crystal's structure or ground state is in some doubt; see the notes after the results.", "values": {"mean_charges_e": {"Co": 0.17, "Te": 0.02, "I": -0.21}, "mean_basin_volumes_Å3": {"Co": 12.1, "Te": 28.4, "I": 35.8}}, "structure": {"cell": {"a": 3.843, "b": 6.724, "c": 8.603, "alpha": 80.4, "beta": 84.17, "gamma": 72.86}, "sites": [["Co", "2i", 0.1898, 0.1865, 0.3449], ["Te", "2i", 0.1766, 0.0787, 0.6376], ["Te", "2i", 0.4455, 0.5513, 0.6564], ["I", "2i", 0.2354, 0.2409, 0.039]], "relaxed_in": "r²SCAN+rVV10", "starting_structure": "a calculated one from the Alexandria database"}, "ground_state": {"method": "r²SCAN+rVV10", "program": "our DFT code", "energy_above_hull_meV_per_atom": 52, "magnetic_order": "none"}, "notes_on_the_results": {"notes": ["The remaining notes are on the crystal's structure and ground state.", "The crystal's relaxation moved far from the starting structure."]}, "run_times": {"this_property": ["Our DFT code, r²SCAN+rVV10 single point with Bader charges (8 atoms, 468 k-points): 31 s on 16 vCPUs (Intel Xeon)."]}}